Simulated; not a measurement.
{"formula": "CuMn2(PO4)3", "space_group": "P-1", "property": "band gap", "method": {"name": "HSE06, without phonons or spin–orbit coupling", "program": "dft", "known_error": "In our tests on 44 magnetic insulators of 3d metals, HSE06 missed the measured gap, mostly an edge of absorption, by 0.7 eV on average, and was usually too wide."}, "notes": ["The least direct gap is taken within one spin.", "HSE06 can hold up moments and open a false gap in a compound that is really a metal, as many with one d electron or a mixed valence are.", "Coordinates of k are in the reciprocal axes of the conventional cell.", "The remaining notes are on the crystal's structure and ground state.", "r²SCAN binds monovalent Cu in oxides too weakly against divalent Cu and the metal, by about 0.1 eV for each Cu atom in our test against measurement. So it makes Cu₂O unstable against CuO and Cu, though the real one is stable.", "r²SCAN+U can choose the wrong magnetic order, or give one to a crystal that really has none."], "caution": "The crystal's structure or ground state is in some doubt; see the notes after the results.", "values": {"band_gap_eV": 2.32, "gap_type": "indirect", "valence_top_at": "zone-boundary point k = (0.5, 0.5, 0.5)", "conduction_bottom_at": "zone-boundary point k = (0, 0.5, 0)", "least_direct_gap_eV": 2.38, "least_direct_gap_at": "zone-boundary point k = (0, 0.5, 0)", "sizes_of_the_largest_moments_within_atomic_spheres_μB": {"Mn": 3.29, "Cu": 0.81}}, "structure": {"cell": {"a": 8.079, "b": 8.349, "c": 8.337, "alpha": 60.44, "beta": 87.27, "gamma": 61.28}, "sites": [["Cu", "1a", 0, 0, 0], ["Cu", "1f", 0.5, 0, 0.5], ["Mn", "2i", 0.0603, 0.2952, 0.3524], ["Mn", "2i", 0.4304, 0.7166, 0.1385], ["P", "2i", 0.2427, 0.1985, 0.0469], ["P", "2i", 0.2754, 0.4662, 0.4762], ["P", "2i", 0.2601, 0.7701, 0.7624], ["O", "2i", 0.073, 0.3944, 0.8837], ["O", "2i", 0.0944, 0.6327, 0.4916], ["O", "2i", 0.0552, 0.8366, 0.689], ["O", "2i", 0.223, -0.0012, 0.094], ["O", "2i", 0.2371, 0.8308, 0.9179], ["O", "2i", 0.2936, 0.5903, 0.2722], ["O", "2i", 0.2531, 0.1974, 0.2318], ["O", "2i", 0.2625, 0.2814, 0.4889], ["O", "2i", 0.3345, 0.8908, 0.6063], ["O", "2i", 0.4445, 0.1518, 0.0146], ["O", "2i", 0.4547, 0.3491, 0.6336], ["O", "2i", 0.392, 0.5234, 0.8649]], "relaxed_in": "r²SCAN+U (U = 1.7 eV on Mn)", "starting_structure": "a calculated one from the Materials Project"}, "ground_state": {"method": "r²SCAN+U", "program": "dft", "energy_above_hull_meV_per_atom": 50, "band_gap_eV": 0.48, "magnetic_order": "ferrimagnetic", "kind_of_order_is_decided_in_this_method": false}, "notes_on_the_results": {"notes": ["Both edges belong to the majority spin.", "The remaining notes are on the crystal's structure and ground state.", "The crystal's relaxation moved far from the starting structure.", "The magnetic order is undecided, since the lowest states are too close to rank with confidence.", "The gap depends on the order: in r²SCAN+U and on the same k-points, another state, with opposed spins and no net moment, has a gap that is 0.06 eV wider."]}, "run_times": {"this_property": ["HSE06 single point with band energies (36 atoms, 3×3×3 k-mesh, bands at 9 k-points, spin-polarised): 99 s on 16 vCPUs (AMD EPYC)."]}}